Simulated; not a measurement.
{"property": "binding energies and charge levels of a defect pair", "host": "zinc-blende ZnSe", "formula": "ZnSe", "space_group": "F-43m", "defect": "In on a site of Zn next to a vacancy of Se", "symbol": "In_Zn–v_Se", "method": "The defects' values and the gaps are calculated by DFT, and not measured. The main ones are the hybrid HSE06's, with r²SCAN's beside them where those were obtained. The program is the DFT code, a plane-wave PAW code, at 420 eV, with one mean-value k-point in each supercell. In every functional the cell is held at r²SCAN's lattice, and the host's sites and the distances between them are r²SCAN's. At each charge r²SCAN relaxed many starts in the small cell (sites, bonds made or broken, spins and random moves), and the best of those in the main cell. HSE06 then relaxed the best few at the charges that might be stable, with further starts where a carrier might settle on one atom. Charged cells have Kumagai and Oba's correction (Phys. Rev. B 89, 195205), by our own code, with the static permittivity. Band edges are the perfect crystal's in the same functional, a hybrid's from a coarse mesh plus r²SCAN's change to a fine one, and they aren't shifted to the measured gap. As a check of the size, r²SCAN's lowest structures were relaxed again in the large cell. There is no spin–orbit coupling, dispersion term or vibrational energy. Each run's spin is collinear and fixed. Open shells with no net spin were tried only on dangling bonds in a covalent crystal, or where some moments had turned over by themselves. Holes on separate anions were mostly tried only with parallel spins, so their net spin is undecided.", "known_error": "Against 60 measured levels of pairs, most of them in Si and none a deep one in an oxide, this method's HSE06 missed by 0.09 eV on average and by at most 0.42, so close levels or spins may be in the wrong order, and 14 of the 60 came out metastable or at or beyond a band's edge. Against 18 measured binding energies HSE06 missed by 0.21 eV on average and by at most 0.74, nearly always binding too strongly. Other functionals' values weren't checked against measurements. Levels in wide-gap oxides and nitrides are probably less sure, since they move with the share of exact exchange. The large cell moved about 95% of r²SCAN's levels and bindings by 0.09 eV or less, though it tends to move a layered host's further. Searching 61 defects again, with three times the random moves, found a lower state in HSE06 for 5 of them, by 0.2 to 0.5 eV, and at 7 of 183 stable charges.", "definitions": "The two parts are nearest neighbours of their kinds of site, and an interstitial lies beside its partner or on an atom beside it. A binding energy is the separate parts' energy less the pair's, so it's positive where they attract. At a fixed charge the parts share it in the cheapest way that their counted states allow, which may leave a hole (h⁺) or an electron (e⁻) to the crystal. At a given Fermi level each has its own stable charge, and electrons come and go at that level. A neutral defect is the lowest of its neutral state and its charged ones with their carriers given to the crystal, at the band's edge or self-trapped. Each charge has the lowest sites, shape and spin that were found for it, so a level may join states on unlike sites. Levels are thermodynamic. Stable charges, structures and unlabelled values are HSE06's. A level at or just beyond an edge is of a localised state, and may lie inside the real gap, above all where HSE06's is too narrow. Another functional's values are for the same charges, from its own valence band, and may lie outside its own gap. They're left out where no such state was obtained in it, or its lowest isn't counted. A state isn't counted if a carrier has over 30% of its weight spread on the far half of the atoms, so shallow, hydrogen-like levels are missing, and such a donor or acceptor shows as charged across the gap. Nor is one in which the host breaks down at an extreme charge, by joining its anions with more holes than the parts bring or by further atoms leaving their sites, though most that have a milder charge's shape do count, as do most pairs with v_O at +2. Such states weren't searched in full. A state's energy is its cell's less the perfect cell's, with its electrons exchanged at the valence band's top and no reservoir for its atoms. Its nearest atoms are in Å from its middle. An atom's moment is the spin in its share of the cell, which can be a neighbour's dangling bond's. A small v is a vacancy.", "notes_with_values_in_HSE06_unless_they_name_another_method": [], "band_gap_eV": {"HSE06": 2.42, "r2SCAN": 1.87}, "binding_energies": {"at_fixed_charge": [{"reaction": "In_Zn(+1) + v_Se(+2) → In_Zn–v_Se(+3)", "binding_eV": {"HSE06": -1.16, "r2SCAN": -1.11, "r2SCAN_in_the_large_cell": -1.11}}, {"reaction": "In_Zn(+1) + v_Se(0) → In_Zn–v_Se(+1)", "binding_eV": {"HSE06": 1.04, "r2SCAN": 1.12, "r2SCAN_in_the_large_cell": 1.11}}, {"reaction": "In_Zn(+1) + v_Se(0) + 2 e⁻ → In_Zn–v_Se(-1)", "binding_eV": {"HSE06": 1.8}}], "by_fermi_level_in_HSE06": [{"fermi_level": "the valence band's top", "reaction": "In_Zn(+1) + v_Se(+2) → In_Zn–v_Se(+3)", "binding_eV": {"HSE06": -1.16}}, {"fermi_level": "mid-gap", "reaction": "In_Zn(+1) + v_Se(+2) + 2 e⁻ → In_Zn–v_Se(+1)", "binding_eV": {"HSE06": 0.65}}, {"fermi_level": "the conduction band's bottom", "reaction": "In_Zn(+1) + v_Se(0) + 2 e⁻ → In_Zn–v_Se(-1)", "binding_eV": {"HSE06": 1.8}}], "between_neutral_defects_in_HSE06": {"binding_eV": {"HSE06": 1.32}, "with_their_carriers_in_the_crystal": ["In_Zn(+1)"]}}, "stable_charges_in_HSE06": [3, 1, -1], "charge_transition_levels": [{"transition": "(+3/+1)", "above_valence_band_eV": {"HSE06": 0.3, "r2SCAN": -0.07, "r2SCAN_in_the_large_cell": -0.07}, "below_conduction_band_in_HSE06_eV": 2.11}, {"transition": "(+1/-1)", "above_valence_band_eV": {"HSE06": 2.04, "r2SCAN": 1.61, "r2SCAN_in_the_large_cell": 1.6}, "below_conduction_band_in_HSE06_eV": 0.38}], "levels_of_metastable_charges_between": [{"transition": "(+3/+2)", "above_valence_band_eV": {"HSE06": 0.39, "r2SCAN": -0.04}, "below_conduction_band_in_HSE06_eV": 2.02}, {"transition": "(+2/+1)", "above_valence_band_eV": {"HSE06": 0.22, "r2SCAN": -0.1}, "below_conduction_band_in_HSE06_eV": 2.2}, {"transition": "(+1/0)", "above_valence_band_eV": {"HSE06": 2.14, "r2SCAN": 1.69}, "below_conduction_band_in_HSE06_eV": 0.27}, {"transition": "(0/-1)", "above_valence_band_eV": {"HSE06": 1.93, "r2SCAN": 1.53}, "below_conduction_band_in_HSE06_eV": 0.48}], "parts_alone": {"In_Zn": {"stable_charges_in_HSE06": [1], "charge_transition_levels": []}, "v_Se": {"stable_charges_in_HSE06": [2, 0], "charge_transition_levels": [{"transition": "(+2/0)", "above_valence_band_eV": {"HSE06": 1.41, "r2SCAN": 1.05, "r2SCAN_in_the_large_cell": 1.04}, "below_conduction_band_in_HSE06_eV": 1.01}], "levels_of_metastable_charges_between": [{"transition": "(+2/+1)", "above_valence_band_eV": {"HSE06": 1.88, "r2SCAN": 1.5, "r2SCAN_in_the_large_cell": 1.51}, "below_conduction_band_in_HSE06_eV": 0.53}, {"transition": "(+1/0)", "above_valence_band_eV": {"HSE06": 0.93, "r2SCAN": 0.59, "r2SCAN_in_the_large_cell": 0.58}, "below_conduction_band_in_HSE06_eV": 1.49}], "levels_at_or_just_beyond_an_edge_in_HSE06": [{"transition": "(0/-2)", "above_valence_band_eV": {"HSE06": 2.42, "r2SCAN": 1.94, "r2SCAN_in_the_large_cell": 1.94}, "below_conduction_band_in_HSE06_eV": 0.0}]}}, "states": [{"method": "HSE06", "charge": 3, "stable_for_fermi_levels_eV": [0.0, 0.3], "net_spin_μB": 0, "structure": "One In lies 0.67 Å from a 4-fold site of Zn, with 3 Se at 2.51 Å. A 4-fold site of Se is empty, 3.12 Å from the In.", "energy_eV": {"HSE06": 3189.148}, "of_which_Kumagai_Oba_correction_eV": 0.993, "nearest_atoms": ["In 0.90 -0.90 0.90", "Se 2.03 1.03 2.03", "Se 2.03 -2.03 -1.03", "Se -1.03 -2.03 2.03", "Zn -2.68 -0.86 -2.68", "Zn -2.68 2.68 0.86", "Zn 0.86 2.68 -2.68"]}, {"method": "HSE06", "charge": 2, "stable_for_fermi_levels_eV": null, "net_spin_μB": 1, "structure": "One In lies 0.30 Å from a 4-fold site of Zn, with 3 Se at 2.64 Å. A 4-fold site of Se is empty, 2.16 Å from the In. Its largest moments, in μB, are 0.52 on In.", "energy_eV": {"HSE06": 3189.541}, "of_which_Kumagai_Oba_correction_eV": 0.414}, {"method": "HSE06", "charge": 1, "stable_for_fermi_levels_eV": [0.3, 2.04], "net_spin_μB": 0, "structure": "One In lies 0.93 Å from a 4-fold site of Zn, with 3 Se at 2.81 to 2.82 Å and 2 Zn at 3.54 to 3.58 Å. A 4-fold site of Se is empty, 1.52 Å from the In.", "energy_eV": {"HSE06": 3189.757}, "of_which_Kumagai_Oba_correction_eV": 0.086, "nearest_atoms": ["In -0.44 -0.44 -0.43", "Zn 2.02 -1.18 2.01", "Zn -1.20 2.04 2.03", "Se -2.34 -2.33 0.42", "Se 0.42 -2.33 -2.34", "Zn 2.05 2.06 -1.22", "Se -2.33 0.42 -2.34"]}, {"method": "HSE06", "charge": 0, "stable_for_fermi_levels_eV": null, "net_spin_μB": 1, "structure": "One In lies between the sites, with 3 Se at 2.77 to 3.00 Å and 2 Zn at 2.84 to 2.85 Å. A 4-fold site of Se is empty, 1.30 Å from the In. A 4-fold site of Zn is empty, 1.23 Å from the In. The two empty sites are 2.45 Å apart. Its largest moments, in μB, are 0.23 on In, 0.21 on Zn and 0.20 on Zn.", "energy_eV": {"HSE06": 3191.898}, "of_which_Kumagai_Oba_correction_eV": 0}, {"method": "HSE06", "charge": -1, "stable_for_fermi_levels_eV": [2.04, 2.42], "net_spin_μB": 0, "structure": "One In lies between the sites, with 3 Zn at 2.75 to 3.26 Å and 3 Se at 2.77 to 3.02 Å. A 4-fold site of Se is empty, 1.62 Å from the In. A 4-fold site of Zn is empty, 1.05 Å from the In. The two empty sites are 2.45 Å apart. Of the host's other atoms, these have drawn together: Zn–Zn from 4.01 to 2.51 Å.", "energy_eV": {"HSE06": 3193.832}, "of_which_Kumagai_Oba_correction_eV": 0.149, "nearest_atoms": ["In 0.02 0.02 -0.40", "Zn -0.21 1.54 2.47", "Zn 1.56 -0.23 2.46", "Se -1.93 -1.93 0.83", "Zn 1.95 1.95 -0.71", "Se 0.74 -2.15 -1.96", "Se -2.15 0.74 -1.96"], "next_state_found": {"method": "HSE06", "higher_by_eV": {"HSE06": 0.32}, "net_spin_μB": 0, "structure": "One In lies between the sites, with 2 Zn at 2.60 to 2.61 Å and 3 Se at 2.84 to 3.24 Å. A 4-fold site of Se is empty, 1.06 Å from the In. A 4-fold site of Zn is empty, 1.51 Å from the In. The two empty sites are 2.45 Å apart."}}], "search": {"charges_tried": [-3, -2, -1, 0, 1, 2, 3, 4, 5], "r2SCAN_relaxations_in_the_small_cell": 307, "r2SCAN_relaxations_in_the_main_cell": 45, "HSE06_relaxations": 14}, "host_crystal": {"lattice": "relaxed in r²SCAN", "primitive_cell_Å": ["2.8330 -2.8330 0.0000", "-2.8330 0.0000 -2.8330", "2.8330 2.8330 0.0000"], "atoms_Å": ["Zn 0.0000 0.0000 0.0000", "Se 1.4165 -1.4165 -1.4165"], "static_permittivity_in_r2SCAN_xx_yy_zz": [9.5, 9.5, 9.5], "supercells": {"small": {"atoms": 64, "nearest_image_Å": 11.3}, "main": {"atoms": 216, "nearest_image_Å": 17.0, "matrix": [[-3, 0, 3], [-3, 0, -3], [-3, -6, -3]], "k_point": [0.23, -0.23, -0.25]}, "large": {"atoms": 440, "nearest_image_Å": 23.7}}}, "run_times": ["search of many r²SCAN relaxations, four at a time, in the small cell, 14 runs (63 to 64 atoms): 509 to 2,288 s each on 16 vCPUs (AMD EPYC).", "r²SCAN relaxation, in the main cell: 73 s on 32 vCPUs (AMD EPYC).", "r²SCAN relaxation, in the main cell, 46 runs: 7 to 19 s each on one H100.", "HSE06 band edges, in the primitive cell (2 atoms): 11 s on 32 vCPUs (AMD EPYC).", "r²SCAN band edges, in the primitive cell, 2 runs (2 atoms): 5 to 31 s each on 32 vCPUs (AMD EPYC).", "HSE06 relaxation, in the main cell, 15 runs: 16 to 53 s each on one H100.", "r²SCAN relaxation, in the large cell, 4 runs: 13 to 21 s each on one H100."]}